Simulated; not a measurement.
{"formula": "Sc4Rh3Au", "space_group": "P4/mmm", "property": "electric field gradients and quadrupole couplings", "method": {"name": "r²SCAN", "program": "dft", "known_error": "These runs use's own PAW data, which differ from the ground state's."}, "notes": ["The gradients are for atoms at rest. Vzz is the tensor's principal value of largest size. A coupling is the size of eQVzz/h, for the isotope's tabulated quadrupole moment Q (Stone, IAEA, INDC(NDS)-0833, 2021). A site's number counts its element's sites in the structure's order.", "Spin–orbit coupling is left out, which can move the gradients at and beside Au. In our tests it moved some heavy elements' by next to nothing, and Bi's in Bi₂Se₃ by over half."], "structure": {"cell": {"a": 3.199, "c": 13.504}, "sites": [["Sc", "2g", 0, 0, 0.1203], ["Sc", "2g", 0, 0, 0.362], ["Rh", "1c", 0.5, 0.5, 0], ["Rh", "2h", 0.5, 0.5, 0.2424], ["Au", "1d", 0.5, 0.5, 0.5]], "relaxed_in": "r²SCAN", "starting_structure": "a guess, made by putting other elements into another crystal's structure, and relaxing or resizing it with learned potentials"}, "values": {"sites": {"Sc1": {"Vzz_1e21_V_per_m2": -0.73, "asymmetry": 0.0, "isotope": "45Sc", "quadrupole_coupling_size_MHz": 3.9, "highest_NQR_line_MHz": 0.836}, "Sc2": {"Vzz_1e21_V_per_m2": -0.68, "asymmetry": 0.0, "isotope": "45Sc", "quadrupole_coupling_size_MHz": 3.6, "highest_NQR_line_MHz": 0.771}, "Rh1": {"Vzz_1e21_V_per_m2": 1.17, "asymmetry": 0.0}, "Rh2": {"Vzz_1e21_V_per_m2": 0.93, "asymmetry": 0.0}, "Au": {"Vzz_1e21_V_per_m2": 1.11, "asymmetry": 0.0, "Vzz_axis": "along c", "isotope": "197Au", "quadrupole_coupling_size_MHz": 14.6, "highest_NQR_line_MHz": 7.32}}}, "ground_state": {"method": "r²SCAN", "program": "dft", "energy_above_hull_meV_per_atom": 15, "magnetic_order": "none"}, "notes_on_the_results": {"notes": ["By Löwdin's projections in the DFT code, Au's d orbitals hold 9.62 electrons, and dxy + dx²−y² − (dxz + dyz)/2 − dz² is +0.01, with z along the axis of Vzz. These counts move charge from anions to cations, so they compare only between sites with like neighbours, and to about 0.03 electron. A positive imbalance makes Vzz more positive, but uneven p orbitals, which aren't counted, often outweigh it.", "The gradient at Au is less sure than the known error says. Those of linear gold(I) were 11 to 38% too small, and those of square-planar gold(III) up to 1.9 mm/s off, most of all where the measured one is near zero.", "At Sc1, Sc2, Rh1 and Rh2, a coarser mesh of k-points may change the gradient by up to a quarter, or by 0.04 × 10²¹ V/m² where it is small."]}, "run_times": {"this_property": ["r²SCAN single point with electric field gradients (8 atoms, 2,888 k-points): 67 s on 4 vCPUs (Intel Xeon).", "r²SCAN single point with electric field gradients on a coarser k-mesh as a check (8 atoms, 1,350 k-points): 34 s on 4 vCPUs (Intel Xeon).", "r²SCAN single point (8 atoms, 676 k-points): 23 s on 4 vCPUs (AMD EPYC).", "Together these used 8.3 vCPU-minutes."]}}